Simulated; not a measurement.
{"formula": "RbK3Na2Br6", "space_group": "C2/m", "property": "refractive index and optical absorption", "method": {"name": "r²SCAN+rVV10 by independent particles, moved to HSE06's gap, without excitons, local fields, phonons or spin–orbit coupling", "program": "dft", "known_error": "In our tests on 54 crystals with direct gaps over 1.2 eV, it missed the refractive index measured below the gap by 3% on average, while Abbe numbers were about a quarter too high, and absorption near the edge was often only half the measured."}, "notes": ["The onsets rest on HSE06's gap, which is too narrow in such halides, and leave out excitons, which lower a real edge and so take back part of that error. In our tests on five, that gap lay from 1.5 eV under the measured edge of absorption to 0.3 above it.", "The remaining notes are on the crystal's structure and ground state.", "The gap of a halide in r²SCAN+rVV10 is typically 25 to 35% too narrow, by our tests."], "caution": "Some of these results are doubtful; see the notes after them.", "structure": {"cell": {"a": 19.684, "b": 4.513, "c": 9.103, "beta": 103.32}, "sites": [["Rb", "2a", 0, 0, 0], ["K", "2c", 0, 0, 0.5], ["K", "4i", 0.3367, 0, 0.1693], ["Na", "4i", 0.3287, 0, 0.6586], ["Br", "4i", 0.1715, 0, 0.1053], ["Br", "4i", 0.172, 0, 0.5702], ["Br", "4i", 0.49, 0, 0.7346]], "relaxed_in": "r²SCAN+rVV10", "starting_structure": "a calculated one from the Alexandria database"}, "values": {"refractive_index_at_long_wavelengths": 1.63, "electronic_permittivity": 2.67, "refractive_index_at_589_nm": 1.66, "birefringence_at_long_wavelengths": 0.001, "birefringence_at_589_nm": 0.002, "abbe_number": 37, "onset_of_direct_absorption_at_1_per_μm_eV": 5.47, "onset_above_band_gap_eV": 0.02, "onset_of_direct_absorption_at_10_per_μm_eV": 6.21, "direct_absorption_at_589_nm_per_μm": 0, "efficiency_of_an_ideal_solar_cell_0.5_μm_thick_by_direct_absorption_percent": 0.0}, "ground_state": {"method": "r²SCAN+rVV10", "program": "dft", "energy_above_hull_meV_per_atom": 29, "magnetic_order": "none"}, "notes_on_the_results": {"notes": ["Every transition is moved up by 0.60 eV, which makes the least direct gap 5.45 eV, as in HSE06. That is also its band gap.", "The transition across r²SCAN+rVV10's least direct gap, at Γ, is allowed: its Kane energy 2|p|²/m is 7.89 eV, as a mean over polarisations. That is summed over the 3 transitions within about 0.03 eV of the lowest.", "The polarisations' onsets lie close together: their spread, from where one reaches 1 per μm to where all do, is 0.02 eV.", "Up to 12 eV, the mean ε₂, smoothed by 0.1 eV, has peaks of 4.5 at 8.0 eV and 4.3 at 10.7 eV.", "Spin–orbit coupling, which is left out, narrows the least direct gap by 0.17 eV, and may move the onsets by as much."]}, "run_times": {"this_property": ["HSE06 single point with band energies (12 atoms, 15 k-points, bands at 5 k-points): 16 s on 16 vCPUs (Intel Xeon).", "r²SCAN+rVV10 single point with independent-particle optics (12 atoms, 36 k-points, 116 bands, k·p interpolation between the k-points): 72 s on 4 vCPUs (Intel Xeon).", "r²SCAN+rVV10 single point with independent-particle optics (12 atoms, 36 k-points, 1 k-point for the optics, 37 empty bands): 48 s on 4 vCPUs (Intel Xeon).", "Together these used 12 vCPU-minutes."]}}